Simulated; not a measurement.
{"formula": "Sr3Sc2O6", "space_group": "I4/mmm", "property": "band gap", "method": {"name": "HSE06, without phonons or spin–orbit coupling, but for the values that name the coupling", "program": "dft"}, "notes": ["Coordinates of k are in the reciprocal axes of the conventional cell."], "values": {"band_gap_eV": 4.04, "gap_type": "direct", "valence_top_at": "zone-boundary point k = (0.5, 0.5, 0)", "conduction_bottom_at": "zone-boundary point k = (0.5, 0.5, 0)", "least_direct_gap_eV": 4.04, "band_gap_with_spin_orbit_eV": 4.04}, "structure": {"cell": {"a": 4.056, "c": 20.066}, "sites": [["Sr", "2a", 0, 0, 0], ["Sr", "4e", 0, 0, 0.1811], ["Sc", "4e", 0, 0, 0.3986], ["O", "4e", 0, 0, 0.3013], ["O", "8g", 0, 0.5, 0.0826]], "relaxed_in": "r²SCAN", "starting_structure": "a calculated one, made by putting other elements into a structure from the Materials Project or the Crystallography Open Database and relaxing it with the learned potential PET-OMat"}, "ground_state": {"method": "r²SCAN", "program": "dft", "energy_above_hull_meV_per_atom": 35, "band_gap_eV": 3.03, "magnetic_order": "none"}, "notes_on_the_results": {"notes": ["The valence bands are as high at the zone-boundary point k = (0.5, 0.5, 0.5), to within 0.01 eV.", "Spin–orbit coupling doesn't change the gap in r²SCAN on this structure, and so is taken not to change HSE06's."], "on_the_method": {"known_error": "In our tests on crystals other than halides to which it gave 4 to 6 eV, HSE06 missed 14 measured band gaps by 0.4 eV on average, nearly always too narrow, and 28 edges of absorption by as much, either way."}}, "run_times": {"this_property": ["HSE06 single point with band energies (11 atoms, 49 k-points, bands at 2 k-points): 7 s on 16 vCPUs (AMD EPYC).", "r²SCAN+SOC single point with band energies (11 atoms, 64 k-points, with a search for the band edges over many further k-points): 10 s on 16 vCPUs (AMD EPYC).", "Together these used 4.5 vCPU-minutes.", "Of these, the runs added for a study of the band edges with spin–orbit coupling (methods run: r²SCAN+SOC) used 2.7 vCPU-minutes.", "A calculation may also rest on runs that weren't added for it."]}}